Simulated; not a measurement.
{"formula": "K3ErSi3O8(OH)2", "space_group": "Pnma", "property": "point defect", "of": {"defect": "O vacancy", "site": ["O", "8d", 0.1305, 0.0166, 0.9133]}, "method": {"name": "r²SCAN supercell at one k-point, searched from several starting structures in PBEsol, corrected for its size, and set against HSE06's band edges", "program": "VASP 6.6.1, with our DFT code for the band edges and the permittivity, and pydefect 0.10.1 for the correction", "known_error": "Seven anion vacancies' levels were 0.6 eV from measured ones on average; formation energies were 0.5 eV off for Schottky and Frenkel pairs, nearly all in halides, and a like calculation of neutral oxygen vacancies was 0.8 eV off."}, "notes": ["Aligned by the mean electrostatic potential, HSE06's valence-band top lies 0.81 eV below r²SCAN's, and its conduction-band bottom 0.24 eV above r²SCAN's, whose gap is 5.49 eV with the supercell's settings. The 4f electrons of Er are held in the core, so any band edge, level or trapping that they would bring is left out. Unless it is said below, a deep level stays put while those edges move, so its depth changes by that edge's shift.", "The remaining notes are on the crystal's structure and ground state.", "Er is calculated as trivalent, with its 4f electrons held in the core, so their moment and levels are left out. Its PAW file is pslibrary's, regenerated with an added f projector that was set by agreement with VASP.", "The gap in r²SCAN is usually too narrow, but the 4f levels that are left out, above all Pr's and Tb's, can really lie inside a wide gap, and make the real one narrower still."], "caution": "Some of these results are doubtful; see the notes after them.", "values": {"host_band_gap_eV": 6.53, "stable_charges": [2, 0], "further_charges_may_be_stable": true, "transition_levels": [{"charges": "+2/0", "above_valence_band_eV": 2.93, "below_conduction_band_eV": 3.6}], "formation_energy_with_fermi_level_at_valence_band_top_eV": {"+2": -3.9, "0": 1.96}, "formation_energy_with_fermi_level_in_mid_gap_eV": 1.96, "growth_for_these_energies": {"favours_the_defect": "most", "chemical_potentials_from_elements_at_0_K_eV": {"O": -2.27}, "in_equilibrium_with": ["H₂ gas at 1000 K and 1 bar", "solid K₃ErSi₃O₉ from OQMD"]}, "opposite_growth": {"chemical_potentials_from_elements_at_0_K_eV": {"O": -1.1}, "in_equilibrium_with": ["O₂ gas at 1000 K and 1 bar"], "adds_to_formation_energy_eV": 1.16}}, "structure": {"cell": {"a": 13.141, "b": 13.466, "c": 5.846}, "sites": [["K", "4c", 0.1273, 0.25, 0.0815], ["K", "8d", 0.1379, 0.0151, 0.4135], ["Er", "4c", 0.4596, 0.25, 0.9135], ["H", "8d", 0.0713, 0.0619, 0.8859], ["Si", "4c", 0.2474, 0.25, 0.5853], ["Si", "8d", 0.0986, 0.6035, 0.9126], ["O", "4c", 0.1261, 0.25, 0.5756], ["O", "4c", 0.2962, 0.25, 0.8351], ["O", "8d", 0.0313, 0.6307, 0.1354], ["O", "8d", 0.0429, 0.6305, 0.6765], ["O", "8d", 0.1305, 0.0166, 0.9133], ["O", "8d", 0.2128, 0.6532, 0.9336]], "relaxed_in": "r²SCAN", "starting_structure": "a calculated one from the Materials Project"}, "ground_state": {"method": "r²SCAN", "program": "our DFT code", "energy_above_hull_meV_per_atom": 0, "magnetic_order_without_4f_moments": "none"}, "notes_on_the_results": {"notes": ["Charges from +2 to 0 were calculated, in a supercell of 152 atoms whose images lie 11.7 Å apart. There, at one mean-value k-point, away from Γ, VASP relaxed seven defect structures with PBEsol, and then, with r²SCAN, the best at each charge that the defect held. A relaxation stops, often at its first step in the second functional, once it is predicted to gain under 4 meV more in the first or 8 meV in the second, and that gain is counted. One that runs out of steps may have up to 50 meV left. The size correction (after Kumagai and Oba) uses a static permittivity of 6.5 to 12.2 by axis. Of three sites it is on the one that is lowest at a charge of +2, by 1.27 and 2.37 eV in PBEsol. Its other charges were started only there, and on another site its levels may differ. Of the six sites that O has, only three were calculated.", "The level (+2/0) takes more than one electron at once (negative U), and there the charge +1 lies 2.03 eV higher.", "At a charge of +2, one O atom nearby moves 1.3 Å towards the site, and then has 2 Si at 1.68 to 1.72 Å and 1 Er at 2.38 Å, while one other O atom moves 1.0 Å. At a charge of 0, one H atom nearby moves 1.0 Å, into the empty site, and then has 1 Si at 1.50 Å.", "No run was made at a negative charge, since the search stops where PBEsol shows no level of the defect's own for more electrons, so such a state isn't ruled out.", "With the Fermi level at the valence-band top, the formation energy is 1.06 eV at a charge of +1. By these runs that charge is never stable.", "H₂ and O₂ are taken as no richer than at 1000 K and 1 bar, and all else is at 0 K. With the Fermi level less than 1.95 eV above the valence-band top its energy is below zero, so it would form until it had pushed the Fermi level back.", "Only the nearest neighbours are listed, so longer bonds may be left out. HSE06 often makes so wide a gap too narrow, by a few tenths of an eV or, in the widest, by over 2 eV, so levels may lie further from one edge or both than is given, and one just inside the true gap may be missed. The edges' error also passes into the formation energies of charged states, and of those with a shallow or localised carrier."]}, "run_times": {"this_property": ["Our DFT code, r²SCAN single point (76 atoms, 8 k-points): 34 s on 4 vCPUs (AMD EPYC).", "Our DFT code, HSE06 single point (76 atoms, 6 k-points): 3.7 min on 32 vCPUs (AMD EPYC).", "Our DFT code, r²SCAN single point with band energies (76 atoms, 45 k-points, bands at 4 k-points): 25 s on 16 vCPUs (AMD EPYC).", "Our DFT code, r²SCAN DFPT Γ-point phonons, permittivity and Born charges with their ground state (76 atoms, 8 k-points): 67 min on 16 vCPUs (AMD EPYC).", "pydefect, finite-size charge corrections, 8 runs: 2 to 4 s each on 4 vCPUs, summing to 25 s.", "Its runs, timed or not, include those on the perfect crystal, and any on an element, but not those behind its hull of competing phases."]}}